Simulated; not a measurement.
{"formula": "CuTe", "space_group": "P4/nmm", "property": "Bader charges", "method": {"name": "r²SCAN+rVV10, with Bader's analysis of the density", "program": "our DFT code", "known_error": "In our tests on over 100 crystals, our DFT code's and VASP's mean charges of an element differed by 0.01 e in the median, and by about 0.3 e at most, in perchlorates, where our DFT code's match a calculation with all the electrons."}, "notes": ["A Bader charge is not an oxidation state: in a salt it's usually smaller, and in an alloy it also counts how the atoms share the space.", "Our own script averages the atoms' charges, and gives any maximum of the density on a bond between two like atoms of a non-metal or metalloid to those atoms.", "Electrons between the atoms, as in an electride, count as an atom's unless the density has a maximum there.", "The values leave out spin–orbit coupling."], "structure": {"origin_choice": 2, "cell": {"a": 3.812, "c": 6.241}, "sites": [["Cu", "2a", 0.75, 0.25, 0], ["Te", "2c", 0.25, 0.25, 0.2793]], "relaxed_in": "r²SCAN+rVV10", "starting_structure": "a calculated one from the Alexandria database"}, "values": {"mean_charges_e": {"Cu": 0.17, "Te": -0.17}, "mean_basin_volumes_Å3": {"Cu": 13.5, "Te": 31.8}}, "ground_state": {"method": "r²SCAN+rVV10", "program": "our DFT code", "energy_above_hull_meV_per_atom": 0, "magnetic_order": "none"}, "run_times": {"this_property": ["Our DFT code, r²SCAN+rVV10 single point with Bader charges (4 atoms, 2,268 k-points): 36 s on 4 vCPUs (Intel Xeon)."]}}